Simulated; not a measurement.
{"series": "β-Hydride elimination from OEt in MH3(OEt), in the gas", "what_changes": "the central atom, M", "about": "These values are gathered from the members' own records, and the series may have further members that aren't given here. A pair of members is compared in the methods that have both. The methods disagree on it if two put it in opposite orders, each by more than any stated margin, and it's otherwise too close to tell if one is within that margin. Signs are counted likewise. A percentage is null where the mean size is within the margin. Agreement between methods doesn't show that they're right.", "quantities": [{"quantity": "the reaction's enthalpy at 298 K, in kJ/mol", "methods_and_checks": ["Single points, in Gaussian bases, on PBE0-D3(BJ) structures, with shared vibrational and spin–orbit terms. CCSD(T) is in a triple-zeta basis, with MP2's correction to quadruple zeta. A member may never have been made. The check that follows covers only the members that are marked as within it. On 16 measured enthalpies of reductive elimination (of H2, CH4, SiH4 or a halogen, mostly from groups 13 and 14), ωB97M-V is off by a mean of 11 kJ/mol (3.7%), and passes the marks that were set beforehand."], "members": [{"member": "SiH3(OEt)", "ωB97M-V": 145.7, "PBE0-D3(BJ)": 147.7, "r²SCAN-D4": 145.4, "ωB97M(2)": 144.8, "CCSD(T)": 146.9}, {"member": "GeH3(OEt)", "ωB97M-V": 78.6, "PBE0-D3(BJ)": 83.3, "r²SCAN-D4": 79.9, "ωB97M(2)": 80.7, "CCSD(T)": 80.5}, {"member": "SnH3(OEt)", "ωB97M-V": 73.1, "PBE0-D3(BJ)": 77.6, "r²SCAN-D4": 77.4, "ωB97M(2)": 75.6, "CCSD(T)": 76.1}], "agreement": {"margin": 4.0, "all methods": {"on_each_member's_sign": {"agree": 3, "disagree": 0}, "on_each_pair's_order": {"agree": 2, "disagree": 0, "too_close_to_tell": 1}}, "PBE0-D3(BJ) against ωB97M-V": {"on_each_member's_sign": {"agree": 3, "disagree": 0}, "on_each_pair's_order": {"agree": 3, "disagree": 0}, "mean_difference": 3.73, "mean_absolute_difference_as_percent_of_the_mean_size": 3.8, "mean_absolute_difference_in_changes_between_members_as_percent_of_their_mean_size": 3.7}, "r²SCAN-D4 against ωB97M-V": {"on_each_member's_sign": {"agree": 3, "disagree": 0}, "on_each_pair's_order": {"agree": 2, "disagree": 0, "too_close_to_tell": 1}, "mean_difference": 1.77, "mean_absolute_difference_as_percent_of_the_mean_size": 2.0, "mean_absolute_difference_in_changes_between_members_as_percent_of_their_mean_size": 6.3}, "ωB97M(2) against ωB97M-V": {"on_each_member's_sign": {"agree": 3, "disagree": 0}, "on_each_pair's_order": {"agree": 3, "disagree": 0}, "mean_difference": 1.23, "mean_absolute_difference_as_percent_of_the_mean_size": 1.8, "mean_absolute_difference_in_changes_between_members_as_percent_of_their_mean_size": 4.7}, "CCSD(T) against ωB97M-V": {"on_each_member's_sign": {"agree": 3, "disagree": 0}, "on_each_pair's_order": {"agree": 3, "disagree": 0}, "mean_difference": 2.03, "mean_absolute_difference_as_percent_of_the_mean_size": 2.1, "mean_absolute_difference_in_changes_between_members_as_percent_of_their_mean_size": 2.5}}}, {"quantity": "the saddle point's enthalpy over the separate reactants at 298 K, in kJ/mol", "methods_and_checks": ["Single points, in Gaussian bases, on PBE0-D3(BJ) structures, with shared vibrational and spin–orbit terms. CCSD(T) is in a triple-zeta basis, with MP2's correction to quadruple zeta. A member may never have been made. The check that follows covers only the members that are marked as within it. A check on 9 measured activation energies (of β-hydride elimination from alkyls of B, Al and Ga, and of the decay of SiH4, Si2H6 and GeH4) missed its marks, as only 5 gave a saddle in PBE0. With ωB97M-V added for such saddles, 9 of the same cases give one, and ωB97M-V is off by a mean of 10 kJ/mol (6.3%), and most on Si2H6, whose saddle lies under its products. Its changes between like molecules are 83% off, and too few are clear for a verdict."], "members": [{"member": "SiH3(OEt)", "ωB97M-V": 290.3, "PBE0-D3(BJ)": 278.4, "r²SCAN-D4": 275.0, "ωB97M(2)": 296.1, "CCSD(T)": 299.4}, {"member": "GeH3(OEt)", "ωB97M-V": 265.6, "PBE0-D3(BJ)": 254.7, "r²SCAN-D4": 250.7, "ωB97M(2)": 272.4, "CCSD(T)": 273.5}, {"member": "SnH3(OEt)", "ωB97M-V": 213.6, "PBE0-D3(BJ)": 203.8, "r²SCAN-D4": 197.1, "ωB97M(2)": 219.2, "CCSD(T)": 218.9}], "agreement": {"margin": 4.0, "all methods": {"on_each_member's_sign": {"agree": 3, "disagree": 0}, "on_each_pair's_order": {"agree": 3, "disagree": 0}}, "PBE0-D3(BJ) against ωB97M-V": {"on_each_member's_sign": {"agree": 3, "disagree": 0}, "on_each_pair's_order": {"agree": 3, "disagree": 0}, "mean_difference": -10.9, "mean_absolute_difference_as_percent_of_the_mean_size": 4.2, "mean_absolute_difference_in_changes_between_members_as_percent_of_their_mean_size": 2.7}, "r²SCAN-D4 against ωB97M-V": {"on_each_member's_sign": {"agree": 3, "disagree": 0}, "on_each_pair's_order": {"agree": 3, "disagree": 0}, "mean_difference": -15.6, "mean_absolute_difference_as_percent_of_the_mean_size": 6.1, "mean_absolute_difference_in_changes_between_members_as_percent_of_their_mean_size": 2.1}, "ωB97M(2) against ωB97M-V": {"on_each_member's_sign": {"agree": 3, "disagree": 0}, "on_each_pair's_order": {"agree": 3, "disagree": 0}, "mean_difference": 6.07, "mean_absolute_difference_as_percent_of_the_mean_size": 2.4, "mean_absolute_difference_in_changes_between_members_as_percent_of_their_mean_size": 1.6}, "CCSD(T) against ωB97M-V": {"on_each_member's_sign": {"agree": 3, "disagree": 0}, "on_each_pair's_order": {"agree": 3, "disagree": 0}, "mean_difference": 7.43, "mean_absolute_difference_as_percent_of_the_mean_size": 2.9, "mean_absolute_difference_in_changes_between_members_as_percent_of_their_mean_size": 5.0}}}]}